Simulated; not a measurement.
{"formula": "FrNi2Te3", "space_group": "P-3m1", "property": "electric field gradients and quadrupole couplings", "method": {"name": "r²SCAN+rVV10", "program": "our DFT code", "known_error": "In our tests on 74 crystals, 83 quadrupole couplings of various elements lay typically 10% from the measured ones, and within 25% four times in five, though small ones can be far off."}, "notes": ["The gradients are for atoms at rest. Vzz is the tensor's principal value of largest size. A coupling is the size of eQVzz/h, for the isotope's tabulated quadrupole moment Q (Stone, IAEA, INDC(NDS)-0833, 2021). A site's number counts its element's sites in the structure's order.", "Spin–orbit coupling is left out, which can move the gradients at and beside Te. In our tests it moved some heavy elements' by next to nothing, and Bi's in Bi₂Se₃ by over half.", "We haven't compared a gradient at Fr with measurement, so the known error doesn't cover it.", "The remaining notes are on the crystal's structure and ground state.", "Nearly all the compounds of Fr from which the hull is built are copies of like elements' compounds, so a missing competing phase is likelier than usual.", "Without spin–orbit coupling, a narrow gap in r²SCAN+rVV10 of a compound of Sb, Te, Hg or Tl can be too wide as well as too narrow."], "caution": "Some of these results are doubtful; see the notes after them.", "structure": {"cell": {"a": 7.586, "c": 7.486}, "sites": [["Fr", "2d", "1/3", "2/3", 0.3746], ["Ni", "1a", 0, 0, 0], ["Ni", "3e", 0.5, 0, 0], ["Te", "6i", 0.171, 0.829, 0.8331]], "relaxed_in": "r²SCAN+rVV10", "starting_structure": "a guess, made by putting other elements into another crystal's structure, with its cell estimated from like compounds, by learned potentials and a fit to DFT's volumes"}, "values": {"sites": {"Fr": {"Vzz_1e21_V_per_m2": -6.0, "asymmetry": 0.0}, "Ni1": {"Vzz_1e21_V_per_m2": -0.083, "asymmetry": 0.0, "Vzz_axis": "along c", "isotope": "61Ni", "quadrupole_coupling_size_MHz": 0.326, "highest_NQR_line_MHz": 0.163}, "Ni2": {"Vzz_1e21_V_per_m2": -8.11, "asymmetry": 0.06, "Vzz_axis": "at 90° to its shortest bond (to Te)", "isotope": "61Ni", "quadrupole_coupling_size_MHz": 31.8, "highest_NQR_line_MHz": 15.9}, "Te": {"Vzz_1e21_V_per_m2": -11.7, "asymmetry": 0.58}}}, "ground_state": {"method": "r²SCAN+rVV10", "program": "our DFT code", "energy_above_hull_meV_per_atom": 36, "magnetic_order": "none"}, "notes_on_the_results": {"notes": ["By Löwdin's projections, Ni1's d orbitals hold 8.79 electrons, and dxy + dx²−y² − (dxz + dyz)/2 − dz² is −0.05, with z along the axis of Vzz; Ni2's d orbitals hold 8.96 electrons, and dxy + dx²−y² − (dxz + dyz)/2 − dz² is −0.58, with z along the axis of Vzz. These counts move charge from anions to cations, so they compare only between sites with like neighbours, and to about 0.03 electron. A positive imbalance makes Vzz more positive, but uneven p orbitals, which aren't counted, often outweigh it.", "The gradient at Ni1 and Ni2 is less sure than the known error says. In our repeats of gradients over 0.3 × 10²¹ V/m² that passed our other checks, our DFT code's and VASP's sizes differed by over a quarter at 17 of 48 sites of Ni and 12 of 44 of Ir, against 4% of all others."]}, "run_times": {"this_property": ["Our DFT code, r²SCAN+rVV10 single point with electric field gradients (12 atoms, 5×5×5 k-mesh): 67 s on 4 vCPUs (Intel Xeon).", "Our DFT code, r²SCAN+rVV10 single point (12 atoms, 5×5×5 k-mesh): 87 s on 4 vCPUs (Intel Xeon).", "Together these used 10 vCPU-minutes."]}}